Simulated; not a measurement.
{"formula": "Ta6NiRu5", "space_group": "Immm", "property": "Bader charges", "method": {"name": "r²SCAN, with Bader's analysis of the density", "program": "our DFT code", "known_error": "In our tests on over 100 crystals, our DFT code's and VASP's mean charges of an element differed by 0.01 e in the median, and by about 0.3 e at most, in perchlorates, where our DFT code's match a calculation with all the electrons."}, "notes": ["Sites are numbered by element in the order of the structure's list, and are given only where an element's atoms differ by 0.05 e or more.", "A Bader charge is not an oxidation state: in a salt it's usually smaller, and in an alloy it also counts how the atoms share the space.", "Our own script averages the atoms' charges, and gives any maximum of the density on a bond between two like atoms of a non-metal or metalloid to those atoms.", "Electrons between the atoms, as in an electride, count as an atom's unless the density has a maximum there.", "The values leave out spin–orbit coupling."], "values": {"mean_charges_e": {"Ta": 1.14, "Ni": -0.69, "Ru": -1.23}, "charges_of_unlike_sites_e": {"Ru1": -1.32, "Ru2": -1.23, "Ru3": -1.19}, "mean_basin_volumes_Å3": {"Ta": 13.7, "Ni": 13.5, "Ru": 18.1}}, "structure": {"cell": {"a": 4.241, "b": 6.873, "c": 12.761}, "sites": [["Ta", "4g", 0, 0.2504, 0], ["Ta", "8l", 0, 0.2494, 0.3351], ["Ni", "2b", 0, 0.5, 0.5], ["Ru", "2c", 0.5, 0.5, 0], ["Ru", "4i", 0, 0, 0.1589], ["Ru", "4j", 0.5, 0, 0.3284]], "relaxed_in": "r²SCAN", "starting_structure": "a calculated one from the Alexandria database"}, "ground_state": {"method": "r²SCAN", "program": "our DFT code", "energy_above_hull_meV_per_atom": 97, "magnetic_order": "none"}, "run_times": {"this_property": ["Our DFT code, r²SCAN single point with Bader charges (12 atoms, 480 k-points): 2.0 min on 4 vCPUs (Intel Xeon)."]}}